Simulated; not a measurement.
{"formula": "Ba2AsSe3Br", "space_group": "Pnma", "property": "point defect", "of": {"defect": "Se vacancy", "site": ["Se", "8d", 0.209, 0.0017, 0.4175]}, "method": {"name": "HSE06 supercell at one k-point, with the atoms held where r²SCAN+rVV10 left them after a search in PBEsol, and corrected for its size", "program": "VASP 6.6.1, with our DFT code for the band gap and the permittivities, and pydefect 0.10.1 for the correction", "known_error": "Seven anion vacancies' levels were 0.5 eV from measured ones on average."}, "notes": ["Charges from +2 to 0 were calculated, in a supercell of 56 atoms whose images lie 12.3 Å apart. There, at one mean-value k-point, away from Γ, VASP relaxed seven defect structures with PBEsol, and then, with r²SCAN+rVV10, the best at each charge that the defect held. A relaxation stops, often at its first step in the second functional, once it is predicted to gain under 4 meV more in the first or 8 meV in the second, and that gain is counted. One that runs out of steps may have up to 50 meV left. The size correction (after Kumagai and Oba) uses a static permittivity of 9 to 25 by axis. Of two sites it is on the one that is lowest at a charge of +2, by 0.83 eV in PBEsol. Its other charges were started only there, and on another site its levels may differ.", "Only the nearest neighbours are listed, so longer bonds may be left out.", "The remaining notes are on the crystal's structure and ground state.", "The gap in r²SCAN+rVV10 is typically 20 to 30% too narrow, by our tests."], "caution": "Some of these results are doubtful; see the notes after them.", "values": {"host_band_gap_eV": 2.59, "stable_charges": [2, 1, 0], "further_charges_may_be_stable": true, "transition_levels": [{"charges": "+2/+1", "above_valence_band_eV": 0.76, "below_conduction_band_eV": 1.83}, {"charges": "+1/0", "above_valence_band_eV": 1.01, "below_conduction_band_eV": 1.59}]}, "structure": {"cell": {"a": 12.281, "b": 7.091, "c": 9.993}, "sites": [["Ba", "4c", 0.1291, 0.25, 0.1421], ["Ba", "4c", 0.1592, 0.25, 0.6901], ["As", "4c", 0.4117, 0.25, 0.9715], ["Se", "4c", 0.395, 0.25, 0.2089], ["Se", "8d", 0.209, 0.0017, 0.4175], ["Br", "4c", 0.4479, 0.25, 0.6081]], "relaxed_in": "r²SCAN+rVV10", "starting_structure": "a calculated one from the Open Quantum Materials Database"}, "ground_state": {"method": "r²SCAN+rVV10", "program": "our DFT code", "energy_above_hull_meV_per_atom": 0, "magnetic_order": "none"}, "notes_on_the_results": {"notes": ["VASP then ran HSE06 on three of the defect's structures and on the perfect cell, with the atoms held. Those are the states that were stable in r²SCAN or might become so, and the hybrid hasn't tested any other charge. The valence-band top is the perfect cell's highest level, moved by r²SCAN's step from its k-point to the true top, and the gap of 2.6 eV is HSE06's by our DFT code.", "As the Fermi level rises through the gap, the defect's charge goes from +2 to +1, then 0. (+2/+1) lies 0.76 eV above the valence-band top and 1.83 eV below the conduction-band bottom. (+1/0) lies 1.01 eV above the valence-band top and 1.59 eV below the conduction-band bottom. No negative state was found to be stable in the gap.", "Counting from the valence-band top, the study from r²SCAN+rVV10's energies, in the same gap, has (+2/+1) at 0.59 eV; (+1/0) at 0.92 eV.", "At a charge of +2, one Se atom nearby moves 1.2 Å towards the site, and then has 2 As at 2.45 to 2.54 Å and 2 Ba at 3.35 to 3.46 Å. At a charge of +1, with one unpaired electron and 60% of the atoms' spin on one As, its nearest As (at first 2.38 Å away) moves about 0.3 Å inwards. At a charge of 0, its nearest As (at first 2.38 Å away) moves about 0.65 Å inwards.", "At a charge of +1 at least one starting structure didn't settle, or rearranged the whole cell, and is left out. No run was made at a negative charge, since the search stops where PBEsol shows no level of the defect's own for more electrons, so such a state isn't ruled out.", "HSE06 often makes so wide a gap too narrow, by a few tenths of an eV or, in the widest, by over 2 eV, so levels may lie further from one edge or both than is given, and one just inside the true gap may be missed."]}, "run_times": {"this_property": ["Our DFT code, r²SCAN single point (28 atoms, 12 k-points): 19 s on 4 vCPUs (Intel Xeon).", "Our DFT code, r²SCAN single point (28 atoms, 54 k-points): 11 s on 16 vCPUs (AMD EPYC).", "Our DFT code, r²SCAN single point with band energies, 3 runs (28 atoms): from 14 s (24 k-points, bands at 4 k-points) to 52 s (12 k-points, bands at 49 k-points) on 16 vCPUs (Intel Xeon), summing to 99 s.", "Our DFT code, HSE06 single point with band energies (28 atoms, 12 k-points, bands at 3 k-points): 6.1 min on 32 vCPUs (Intel Xeon).", "Our DFT code, r²SCAN DFPT Γ-point phonons, permittivity and Born charges with their ground state (28 atoms, 24 k-points, 72-point k-mesh for the density and further k-points of its own for the field's response): 9.6 min on 16 vCPUs (Intel Xeon).", "Our DFT code, r²SCAN DFPT Γ-point phonons with their ground state (28 atoms, 72 k-points): 7.7 min on 16 vCPUs (Intel Xeon).", "pydefect, finite-size charge corrections, 9 runs: 2 to 4 s each on 4 vCPUs, summing to 27 s.", "Its runs, timed or not, include those on the perfect crystal, and the semilocal search for the defect's structures."]}}